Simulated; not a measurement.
{"material": "amorphous SiO₂/largely crystalline HfO₂ with an oxide layer of 75% Mo and 25% Dy", "family": "dipole layers between amorphous silica and largely crystalline hafnia", "design": {"dopant": "Mo", "codopant": "Dy", "share": 25}, "added_cations_1e14_per_cm2": {"Dy": 1.81, "Mo": 5.44}, "method": "Learned potentials made this structure. NEP89 quenched the two films, and PET-MAD relaxed them, and then, with every mass set to 25 u, melted the middle of the stack at 5000 K, held it at 3200 K for 4.5 ps, cooled it to 1400 K in 9 ps and then to 100 K, and relaxed it. r²SCAN in our DFT code at 500 eV (PAW, Γ point, dipole correction) then relaxed it for up to 12 steps, towards 0.12 eV/Å. Atoms tagged 0 stayed where the potentials put them, and those tagged 2 moved as one body. The undoped stacks' and crystalline oxides' values were calculated beforehand in our DFT code, with the same PAW files. A threshold shift is the vacuum step of a blank, which is the same stack with a layer of HfO₂, less this stack's. The learned potential is poor for open 4f shells, so it melted Y in place of Dy, and only the DFT relaxation tells the two apart. There Dy is trivalent, with its 4f electrons held in the core, so their levels are left out of the gap.", "check_against_measurements": "This method missed its check: for six elements, differences between mean shifts were 0.32 V off, where 0.25 was allowed and predicting no change gives 0.44. That supports a large change's direction, and not its size. The other quantities are unchecked. Measured with Dy alone, in other stacks: about −0.25 V from a 1 nm cap, of which an unknown share reached the interface (Van Elshocht et al., Journal of Vacuum Science and Technology B 27, 209, 2009). No measured shift was compared for Mo.", "limits": "There is no silicon channel, gate metal or fixed charge, and the layer was put at the interface by hand. The potentials have no explicit long-range electrostatics. PET-MAD's energies favour large dipoles more than r²SCAN's do, so it probably exaggerates differences between layers. The slab's free faces can set its gap. The melt's height is fixed by an assumed volume for each oxide, which the added thickness mostly repeats.", "note": "This is one small glass. Its step scatters from glass to glass by 0.6 to 1.2 V, depending on the layer, so only the mean of many is a prediction. A state's shares are as our DFT code divides it among the atoms, and another division would give other shares.", "caution": "Some of these results are doubtful; see the notes after them.", "zero_of_the_shifts": "The blank only adds HfO₂ to HfO₂, which should shift nothing, yet its vacuum step lies 0.26 ± 0.05 V from that of the stack with no layer, for an unknown cause. So the zero of these shifts is unsure by about that much, and those from the blank were mostly more negative than the measured ones. This layer's mean shift is negative from the blank and positive from the stack with no layer, so the calculation doesn't show which way it moves a threshold.", "threshold_shift_of_all_cells_V": {"mean": -0.153, "standard_error": 0.077, "cells": 123, "mean_from_the_stack_with_no_layer": 0.105}, "r2SCAN": {"vacuum_step_hafnia_less_silica_eV": -1.407, "slab_gap_eV": 2.382, "highest_filled_state_shares": {"O": 0.93, "Si": 0.0, "Hf": 0.04, "Mo": 0.02, "Dy": 0.01}, "lowest_empty_state_shares": {"O": 0.35, "Si": 0.0, "Hf": 0.05, "Mo": 0.59, "Dy": 0.0}, "threshold_shift_V": -0.488, "largest_force_left_eV_per_angstrom": 0.053, "dopants": {"Dy": {"effective_coordination_number": 5.42, "oxygen_bond_angstrom": 2.249, "share_of_its_oxygens_on_Si": 0.25, "share_of_its_oxygens_on_Hf": 0.42}, "Mo": {"effective_coordination_number": 4.04, "oxygen_bond_angstrom": 1.779, "share_of_its_oxygens_on_Si": 0.0, "share_of_its_oxygens_on_Hf": 0.5}}, "Si_O_Si_bridges": 47, "oxygens_on_one_Si": 2, "O_O_bonds": 0}, "structure_from_the_learned_potentials": {"cell_angstrom": [10.5, 10.5, 30.0], "elements": "O O O O Si Si O Si Si Si Si O O Si O O O O Si O O O Si O O O Si Si O Si Si Si Si O O O O Si O O O Si O Si O O O O Si O O O O O O Si Si O Si O O O O O Si O O O O Si O O Hf O O O O O O O O O O O O O O Hf O Hf O Hf O O Hf O O O O O Hf Hf O Hf O O O O O Hf O Hf Hf Hf O Hf O Hf O Hf O O O O O O Hf Hf Hf O Hf O O O Hf Hf Hf O O O O Hf Hf O O Mo Dy Dy O O O O Mo O O O O O O O O Mo O O O O Mo O Mo Mo O O O", "tags": "11100110101111110100100100100100010101110111101110000011010011101010010111211112112221122211221212112121222222211222121212121112221211212112111211111111111111111111111111111", "positions_angstrom": [[1.303, 3.287, 10.338], [0.043, 6.104, 13.304], [1.711, 4.232, 12.698], [1.158, 9.436, 7.101], [10.282, 9.322, 7.908], [6.793, 5.784, 12.133], [3.652, 0.189, 12.443], [3.871, 9.848, 6.416], [0.934, 3.058, 11.908], [7.702, 5.45, 6.367], [3.834, 0.212, 9.297], [4.131, 6.662, 10.621], [1.075, 5.891, 10.79], [9.332, 7.195, 13.414], [4.638, 8.367, 12.508], [9.834, 3.21, 12.133], [6.388, 6.367, 6.168], [1.136, 9.676, 11.812], [8.786, 3.986, 8.76], [4.925, 8.612, 6.246], [10.197, 4.72, 8.92], [4.45, 1.598, 8.737], [5.206, 7.167, 6.929], [9.015, 10.498, 11.573], [5.641, 7.363, 8.494], [8.546, 9.056, 5.328], [4.132, 6.891, 12.23], [4.771, 2.083, 7.224], [7.656, 3.997, 5.633], [1.124, 4.742, 9.632], [1.164, 9.407, 5.49], [3.706, 4.853, 7.824], [9.131, 0.048, 5.731], [4.905, 4.887, 8.937], [3.899, 6.18, 6.888], [8.166, 3.405, 10.104], [9.299, 10.493, 7.36], [8.274, 3.176, 11.701], [6.432, 10.138, 12.404], [5.322, 5.912, 12.846], [9.624, 7.906, 7.447], [10.143, 9.397, 11.211], [2.641, 6.659, 12.768], [7.855, 0.385, 12.694], [4.863, 9.93, 10.286], [0.422, 7.996, 5.082], [2.501, 0.576, 10.133], [6.694, 6.16, 10.573], [5.367, 6.275, 9.646], [3.931, 3.467, 6.992], [6.352, 2.299, 7.092], [4.395, 0.877, 6.181], [0.125, 0.099, 5.024], [2.744, 9.601, 5.231], [0.646, 4.216, 19.317], [2.212, 0.378, 11.72], [9.46, 7.758, 5.812], [9.655, 8.139, 12.133], [7.792, 2.586, 6.438], [8.871, 6.288, 5.591], [7.394, 4.342, 12.365], [7.516, 1.896, 12.23], [7.774, 6.713, 13.03], [8.246, 1.367, 5.448], [4.943, 9.831, 11.92], [8.867, 2.793, 7.649], [1.476, 1.643, 12.396], [2.251, 5.004, 8.523], [7.91, 5.144, 7.973], [1.35, 5.776, 12.397], [3.472, 9.816, 8.004], [10.306, 9.291, 9.565], [1.838, 2.561, 19.602], [0.27, 7.089, 18.949], [1.476, 9.465, 24.973], [3.2, 9.614, 21.315], [3.138, 4.198, 19.415], [5.77, 4.337, 18.824], [5.7, 5.917, 20.871], [6.718, 5.967, 24.976], [0.549, 9.288, 20.826], [5.544, 0.486, 15.291], [1.79, 7.715, 23.156], [9.533, 9.47, 24.923], [9.53, 5.974, 24.931], [8.429, 2.388, 21.303], [0.797, 0.708, 19.448], [5.571, 0.717, 24.544], [4.32, 4.224, 22.963], [8.162, 5.97, 23.454], [5.974, 0.735, 19.388], [4.55, 7.72, 20.837], [4.32, 0.717, 22.958], [7.046, 4.219, 23.16], [7.195, 6.086, 19.402], [7.045, 0.718, 23.16], [3.193, 5.936, 21.311], [4.276, 5.977, 24.921], [8.397, 6.035, 21.213], [2.71, 6.228, 17.686], [5.574, 4.219, 24.548], [4.604, 0.758, 20.88], [7.044, 7.719, 23.162], [4.519, 4.259, 20.847], [1.793, 0.717, 23.156], [9.572, 0.718, 22.97], [9.532, 2.468, 24.925], [6.719, 9.469, 24.976], [1.791, 4.221, 23.15], [2.908, 9.466, 23.44], [4.277, 9.47, 24.913], [9.802, 0.686, 20.854], [9.601, 7.439, 17.254], [0.328, 0.717, 24.551], [9.572, 4.221, 22.971], [5.57, 7.718, 24.548], [0.4, 2.481, 21.084], [0.328, 4.218, 24.552], [5.708, 9.45, 21.117], [0.326, 7.716, 24.554], [0.467, 5.948, 21.193], [1.474, 5.963, 24.974], [8.469, 9.482, 21.264], [1.475, 2.47, 24.967], [9.374, 9.302, 17.242], [3.176, 2.414, 21.272], [7.26, 2.38, 19.603], [2.911, 5.968, 23.443], [8.16, 9.469, 23.452], [4.278, 2.469, 24.912], [9.773, 4.234, 20.841], [6.719, 2.468, 24.972], [8.496, 0.747, 19.294], [3.23, 0.613, 19.33], [8.162, 2.468, 23.45], [9.804, 7.608, 20.794], [2.91, 2.47, 23.438], [5.636, 4.597, 15.812], [5.733, 2.62, 20.957], [9.573, 7.715, 22.97], [8.408, 7.797, 19.302], [1.866, 5.897, 19.632], [7.087, 9.488, 19.591], [4.32, 7.717, 22.96], [8.443, 4.455, 14.947], [5.519, 9.552, 16.186], [7.02, 6.277, 15.284], [8.626, 0.51, 16.337], [7.754, 6.333, 17.336], [6.823, 9.773, 17.413], [0.358, 0.485, 15.68], [3.491, 7.033, 15.233], [5.602, 3.489, 17.178], [5.87, 7.784, 19.228], [6.996, 2.362, 17.365], [9.477, 2.63, 16.866], [8.297, 0.261, 14.219], [1.737, 9.189, 18.006], [2.954, 1.246, 15.096], [1.731, 2.243, 17.53], [3.876, 9.119, 16.836], [2.021, 9.709, 19.62], [4.211, 2.556, 17.158], [10.368, 5.356, 16.822], [0.945, 7.67, 16.06], [9.027, 7.423, 14.992], [1.532, 1.755, 15.829], [8.27, 4.215, 19.431], [9.856, 4.013, 15.87], [2.619, 7.593, 16.571], [2.862, 7.85, 19.713], [0.794, 3.295, 14.943], [6.038, 8.231, 15.151]]}, "structure_after_r2SCAN": {"cell_angstrom": [10.5, 10.5, 30.0], "elements": "O O O O Si Si O Si Si Si Si O O Si O O O O Si O O O Si O O O Si Si O Si Si Si Si O O O O Si O O O Si O Si O O O O Si O O O O O O Si Si O Si O O O O O Si O O O O Si O O Hf O O O O O O O O O O O O O O Hf O Hf O Hf O O Hf O O O O O Hf Hf O Hf O O O O O Hf O Hf Hf Hf O Hf O Hf O Hf O O O O O O Hf Hf Hf O Hf O O O Hf Hf Hf O O O O Hf Hf O O Mo Dy Dy O O O O Mo O O O O O O O O Mo O O O O Mo O Mo Mo O O O", "tags": "11100110101111110100100100100100010101110111101110000011010011101010010111211112112221122211221212112121222222211222121212121112221211212112111211111111111111111111111111111", "positions_angstrom": [[1.289, 3.276, 10.304], [0.144, 6.091, 13.293], [1.828, 4.23, 12.62], [1.158, 9.436, 7.101], [10.282, 9.322, 7.908], [6.868, 5.809, 12.115], [3.731, 0.269, 12.424], [3.871, 9.848, 6.416], [0.975, 3.072, 11.884], [7.702, 5.45, 6.367], [3.849, 0.21, 9.29], [4.192, 6.679, 10.646], [1.122, 5.895, 10.774], [9.456, 7.212, 13.343], [4.654, 8.435, 12.5], [9.884, 3.267, 12.155], [6.388, 6.367, 6.168], [1.223, 9.682, 11.817], [8.786, 3.986, 8.76], [4.925, 8.612, 6.246], [10.188, 4.739, 8.923], [4.45, 1.598, 8.737], [5.206, 7.167, 6.929], [9.107, 10.488, 11.611], [5.641, 7.363, 8.494], [8.546, 9.056, 5.328], [4.204, 6.94, 12.247], [4.771, 2.083, 7.224], [7.656, 3.997, 5.633], [1.121, 4.742, 9.62], [1.164, 9.407, 5.49], [3.706, 4.853, 7.824], [9.131, 0.048, 5.731], [4.903, 4.89, 8.942], [3.899, 6.18, 6.888], [8.197, 3.412, 10.118], [9.299, 10.493, 7.36], [8.323, 3.203, 11.716], [6.509, 10.152, 12.364], [5.429, 6.011, 12.869], [9.624, 7.906, 7.447], [10.237, 9.411, 11.195], [2.716, 6.663, 12.773], [7.928, 0.396, 12.697], [4.899, 9.946, 10.269], [0.422, 7.996, 5.082], [2.528, 0.592, 10.133], [6.738, 6.142, 10.549], [5.394, 6.27, 9.645], [3.931, 3.467, 6.992], [6.352, 2.299, 7.092], [4.395, 0.877, 6.181], [0.125, 0.099, 5.024], [2.744, 9.601, 5.231], [0.782, 4.451, 19.183], [2.274, 0.407, 11.722], [9.46, 7.758, 5.812], [9.79, 8.097, 12.038], [7.792, 2.586, 6.438], [8.871, 6.288, 5.591], [7.425, 4.355, 12.378], [7.595, 1.906, 12.233], [7.897, 6.741, 12.954], [8.246, 1.367, 5.448], [5.005, 9.881, 11.898], [8.867, 2.793, 7.649], [1.502, 1.656, 12.39], [2.251, 5.004, 8.523], [7.91, 5.144, 7.973], [1.445, 5.775, 12.368], [3.472, 9.816, 8.004], [10.357, 9.316, 9.556], [1.971, 2.792, 19.472], [0.399, 7.32, 18.819], [1.627, 9.699, 24.835], [3.336, 9.861, 21.18], [3.276, 4.43, 19.268], [5.888, 4.563, 18.677], [5.843, 6.141, 20.738], [6.869, 6.2, 24.838], [0.691, 9.512, 20.679], [5.69, 0.764, 15.127], [1.941, 7.948, 23.018], [9.684, 9.703, 24.785], [9.681, 6.208, 24.792], [8.571, 2.612, 21.157], [0.957, 0.94, 19.346], [5.722, 0.951, 24.406], [4.472, 4.458, 22.825], [8.314, 6.204, 23.316], [6.13, 0.968, 19.282], [4.7, 7.941, 20.705], [4.471, 0.951, 22.82], [7.197, 4.453, 23.022], [7.333, 6.31, 19.278], [7.196, 0.952, 23.022], [3.339, 6.163, 21.168], [4.427, 6.211, 24.783], [8.543, 6.262, 21.081], [2.866, 6.522, 17.572], [5.725, 4.452, 24.41], [4.748, 1.0, 20.744], [7.195, 7.952, 23.024], [4.652, 4.488, 20.709], [1.944, 0.951, 23.018], [9.724, 0.952, 22.832], [9.683, 2.702, 24.787], [6.87, 9.702, 24.838], [1.942, 4.454, 23.012], [3.059, 9.7, 23.302], [4.428, 9.703, 24.775], [9.946, 0.92, 20.708], [9.74, 7.645, 17.12], [0.479, 0.95, 24.413], [9.723, 4.454, 22.833], [5.721, 7.952, 24.41], [0.539, 2.726, 20.956], [0.48, 4.451, 24.413], [5.842, 9.674, 20.98], [0.477, 7.949, 24.416], [0.615, 6.188, 21.06], [1.626, 6.197, 24.836], [8.61, 9.724, 21.122], [1.626, 2.704, 24.829], [9.478, 9.493, 17.132], [3.323, 2.648, 21.131], [7.404, 2.61, 19.463], [3.062, 6.202, 23.304], [8.312, 9.702, 23.314], [4.429, 2.703, 24.774], [9.916, 4.471, 20.704], [6.87, 2.702, 24.834], [8.654, 0.984, 19.13], [3.387, 0.835, 19.184], [8.314, 2.702, 23.312], [9.946, 7.842, 20.659], [3.061, 2.704, 23.3], [5.75, 4.815, 15.677], [5.88, 2.866, 20.817], [9.724, 7.949, 22.832], [8.533, 8.015, 19.184], [2.002, 6.124, 19.489], [7.226, 9.707, 19.462], [4.471, 7.95, 22.822], [8.558, 4.655, 14.902], [5.67, 9.834, 16.026], [7.102, 6.504, 15.2], [8.749, 0.749, 16.303], [7.881, 6.545, 17.223], [6.933, 10.034, 17.297], [0.431, 0.686, 15.587], [3.664, 7.292, 15.124], [5.728, 3.706, 17.042], [5.999, 8.011, 19.092], [7.112, 2.562, 17.234], [9.616, 2.871, 16.818], [8.363, 0.293, 14.222], [1.903, 9.424, 17.877], [3.042, 1.351, 15.03], [1.852, 2.449, 17.414], [4.025, 9.396, 16.661], [2.183, 9.929, 19.502], [4.327, 2.789, 17.013], [10.557, 5.585, 16.694], [1.091, 7.933, 15.919], [9.156, 7.537, 14.897], [1.63, 1.933, 15.725], [8.404, 4.447, 19.298], [9.996, 4.228, 15.786], [2.763, 7.871, 16.437], [2.992, 8.095, 19.62], [0.898, 3.465, 14.833], [6.208, 8.493, 15.025]]}, "notes_on_the_results": {"known_limit": "Where our DFT code holds a lanthanide's 4f shell in the core, it uses pslibrary's PAW files with an added f projector. That projector was set by agreement with VASP, so a repeat in VASP isn't wholly independent. "}, "run_times": ["melt and quench of 2 cells with the learned potential PET-MAD, 64 runs (173 atoms): 3,286 to 8,444 s each on 4 vCPUs (AMD EPYC, Intel Xeon).", "r²SCAN relaxation in our DFT code, 126 runs (173 atoms): 131 to 970 s each on 16 vCPUs (AMD EPYC, Intel Xeon).", "HSE06 single point in our DFT code, 4 runs (173 atoms): 811 to 1,374 s each on 16 vCPUs (AMD EPYC, Intel Xeon)."]}